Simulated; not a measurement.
{"formula": "Mn2Pd5Si", "space_group": "Pbam", "property": "a calculation that gave no result", "of": {"calculation": "magnetocrystalline anisotropy", "settings": {"functional": "r2SCAN", "self-consistent": false}}, "method": {"name": "magnetocrystalline anisotropy, for the crystal as relaxed in r²SCAN", "program": "dft"}, "notes": ["The remaining notes are on the crystal's structure and ground state.", "r²SCAN can give a metal moments that are too large, or that the real one lacks, and can choose the wrong order."], "structure": {"cell": {"a": 5.402, "b": 10.522, "c": 4.079}, "sites": [["Mn", "4g", 0.1691, 0.142, 0], ["Pd", "2b", 0, 0, 0.5], ["Pd", "4g", 0.1783, 0.3982, 0], ["Pd", "4h", 0.0757, 0.7338, 0.5], ["Si", "2d", 0, 0.5, 0.5]], "relaxed_in": "r²SCAN", "starting_structure": "a calculated one from the Alexandria database"}, "ground_state": {"method": "r²SCAN", "program": "dft", "energy_above_hull_meV_per_atom": 12, "magnetic_order": "antiferromagnetic"}, "notes_on_the_results": {"notes": ["The anisotropy is not settled, since spin–orbit coupling cants the spins or mixes the levels too strongly for second variation to hold. Second variation gives K = 0.241 MJ/m³, which isn't given as a value. Spin–orbit coupling is added to the collinear state by second variation. In r²SCAN the spin moments within atomic spheres are Mn ±4.19, Pd2 ±0.07, Pd3 ±0.17 μB. The finest k-mesh has 5,832 points, with 132 empty bands and a smearing of 0.1 eV."]}, "run_times": {"this_calculation": ["r²SCAN single point with force-theorem magnetic anisotropy, 3 runs (16 atoms, 216 k-points, spin-polarised): from 1.9 min to 20 min (5,832-point k-mesh for the non-self-consistent bands) on 16 vCPUs, summing to 35 min.", "pymatgen, Ewald sums of magnetic dipoles: 1 s on 4 vCPUs (Intel Xeon).", "Together these used 9.4 vCPU-hours."]}}